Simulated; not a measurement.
{"formula": "Hf3Zr6O", "space_group": "Cmc2_1", "property": "orbital make-up of the electronic states", "method": {"name": "r²SCAN, with Löwdin's projections of the states", "program": "our DFT code", "known_error": "In our tests on 61 crystals, our DFT code and VASP agreed within 0.05 eV on a centre and 1 point on a share nine times in ten, but another choice of orbitals often changes a share by 10 to 60% of itself, and typically moves a centre by 0.1 eV, or by 0.3 for an early metal's d and 0.7 for a metal's p."}, "notes": ["Our DFT code projects the states on free atoms' orbitals, made orthogonal by Löwdin's method, and our own script averages over energy, so counts and shares are approximate.", "A shell's centre is the mean energy of the middle 80% of its filled states, over all its element's atoms, and its marks are the means around their 10% and 90% points. Its count includes its share of the bonds, so a formally empty shell has one too.", "What a shell has below the lowest energy that is counted, as in the 2s bands of N, O and F, is left out, so its count can be short.", "Energies are from the Fermi level, and states are counted down to −12 eV. A shell may have gaps between its marks, so its centre is a mean and needn't be a level. Weight in a distant band can pull a mark far out, and the centre too.", "Densities of states are of both spins, and are converged to about 5%, except beside narrow peaks and in dips. Those at the Fermi level are averaged over about 0.1 eV, so beside a steep edge they take in its tail.", "The rest of the states lies in shells that aren't named, such as most elements' outer s, or in no orbital, as between the atoms. Most metals' empty p shells aren't projected on, so their neighbours' counts and shares take in part of that weight.", "These states are calculated without spin–orbit coupling, which would split Hf 5d."], "values": {"filled_shells": {"Hf 5d": {"electrons_per_atom": 2.9, "centre_eV": -1.61, "lower_mark_eV": -3.5, "upper_mark_eV": -0.5}, "Zr 4d": {"electrons_per_atom": 3.0, "centre_eV": -1.59, "lower_mark_eV": -3.5, "upper_mark_eV": -0.5}, "O 2p": {"electrons_per_atom": 4.8, "centre_eV": -7.28, "lower_mark_eV": -7.4, "upper_mark_eV": -5.5}}, "states_at_the_fermi_level_per_eV_per_atom": 0.54, "mean_states_per_eV_per_atom_in_ranges_from_the_fermi_level": {"−1.5 to 0 eV": 1.0, "−0.3 to 0 eV": 0.6, "0 to 0.3 eV": 0.76, "0 to 1.5 eV": 1.22}, "shares_at_the_fermi_level_percent": {"Zr 4d": 60, "Hf 5d": 26, "the rest": 13}, "states_at_the_fermi_level_per_eV_per_atom_of_its_element": {"Hf 5d": 0.47, "Zr 4d": 0.54, "O 2p": 0.02}}, "structure": {"cell": {"a": 9.704, "b": 16.886, "c": 5.141}, "sites": [["Hf", "4a", 0, 0.1111, 0], ["Hf", "8b", 0.1661, 0.3877, 0.501], ["Zr", "4a", 0, 0.2226, 0.5023], ["Zr", "4a", 0, 0.4443, 0.9956], ["Zr", "8b", 0.1658, 0.0548, 0.4995], ["Zr", "8b", 0.1652, 0.2776, 0.9982], ["O", "4a", 0, 0.3345, 0.2537]], "relaxed_in": "r²SCAN", "starting_structure": "a calculated one from the Alexandria database"}, "ground_state": {"method": "r²SCAN", "program": "our DFT code", "energy_above_hull_meV_per_atom": 27, "magnetic_order": "none"}, "notes_on_the_results": {"notes": ["Within 1.5 eV of the Fermi level the density of states, per eV and atom and averaged over about 0.1 eV, is highest (1.55) at +1.20 eV. Within 1.5 eV of the Fermi level it is lowest (0.54) at the Fermi level."]}, "run_times": {"this_property": ["Our DFT code, r²SCAN single point with density of states (20 atoms, 175 k-points, 832-point k-mesh for the density of states): 3.6 min on 16 vCPUs (AMD EPYC)."]}}